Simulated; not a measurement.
{"formula": "Cu3(SeO3)2F2", "space_group": "C2/m", "property": "refractive index and optical absorption", "method": {"name": "r²SCAN+rVV10 by independent particles, moved to HSE06's gap, without excitons, local fields, phonons or spin–orbit coupling", "program": "dft", "known_error": "We have no test on magnets, and in our tests on 54 other crystals with direct gaps over 1.2 eV, it missed the refractive index measured below the gap by 3% on average."}, "notes": ["The onsets share the error of HSE06's gap. In our tests on nine magnetic oxides of copper, HSE06's gap was always wider than the measured one, by 1.4 eV on average.", "The remaining notes are on the crystal's structure and ground state.", "r²SCAN binds monovalent Cu in oxides too weakly against divalent Cu and the metal, by about 0.1 eV for each Cu atom in our test against measurement. So it makes Cu₂O unstable against CuO and Cu, though the real one is stable.", "Without a U, the gap in r²SCAN+rVV10 of a compound with moments on an open d shell can be several times too narrow.", "r²SCAN+rVV10 can choose the wrong magnetic order, or give one to a crystal that really has none."], "caution": "Some of these results are doubtful; see the notes after them.", "values": {"refractive_index_at_long_wavelengths": 1.94, "electronic_permittivity": 3.77, "refractive_index_at_589_nm": 2.01, "refractive_index_at_589_nm_by_polarisation": {"at 44° from c": 1.83, "at 25° from a": 2.08, "along b": 2.11}, "birefringence_at_long_wavelengths": 0.227, "birefringence_at_589_nm": 0.284, "abbe_number": 17, "onset_of_direct_absorption_at_1_per_μm_eV": 3.73, "onset_above_band_gap_eV": 0.01, "onset_of_direct_absorption_at_10_per_μm_eV": 3.77, "direct_absorption_at_589_nm_per_μm": 0, "efficiency_of_an_ideal_solar_cell_0.5_μm_thick_by_direct_absorption_percent": 0.5}, "structure": {"cell": {"a": 8.665, "b": 6.171, "c": 6.677, "beta": 109.04}, "sites": [["Cu", "2a", 0, 0, 0], ["Cu", "4i", 0.4583, 0, 0.2387], ["Se", "4i", 0.1587, 0, 0.6939], ["O", "4i", 0.3513, 0, 0.8562], ["O", "8j", 0.0674, 0.1916, 0.8134], ["F", "4i", 0.3151, 0, 0.393]], "relaxed_in": "r²SCAN+rVV10", "starting_structure": "a calculated one, made by putting other elements into a structure from the Materials Project or the Crystallography Open Database and relaxing it with the learned potential PET-OMat"}, "ground_state": {"method": "r²SCAN+rVV10", "program": "dft", "energy_above_hull_meV_per_atom": 61, "magnetic_order": "antiferromagnetic"}, "notes_on_the_results": {"notes": ["Every transition is moved up by 2.28 eV, which makes the least direct gap 3.73 eV, as in HSE06. That is also its band gap, to within 0.02 eV.", "The transition across r²SCAN+rVV10's least direct gap is weak: its Kane energy 2|p|²/m is 0.02 eV, as a mean over polarisations. No transition at that point up to 3.0 eV higher has a mean Kane energy of 1 eV. But absorption is strong just above that gap, so the transition across the least direct gap doesn't describe the edge.", "The polarisations' onsets lie close together: their spread, from where one reaches 1 per μm to where all do, is 0.01 eV.", "Up to 11 eV, the mean ε₂, smoothed, has 6 peaks, of which the lowest in energy and the most prominent are 3.4 at 3.9 eV, 3.4 at 4.4 eV, 3.1 at 7.5 eV and 3.1 at 8.4 eV.", "The shift exceeds the gap that it corrects, so the strength of the absorption near the edge is uncertain. Where that absorption is strong, the index is uncertain too, even at long wavelengths. In a magnet one shift for all transitions is crude, and those within an ion's own shell, which colour many such crystals, are missing. Local fields would lower the index and the absorption most for light polarised perpendicular to its layers. In our tests on four layered semiconductors, that index less the one within the layers was 0.2 to 0.6 too high, so a large birefringence may be half the real one, and a small one many times too small or of the wrong sign."]}, "run_times": {"this_property": ["HSE06 single point with band energies (26 atoms, 30 k-points, bands at 5 k-points, spin-polarised): 79 s on 16 vCPUs (AMD EPYC).", "r²SCAN+rVV10 single point with independent-particle optics, 2 runs (26 atoms, 120 k-points, spin-polarised): 56 s (1 k-point for the optics, 33 empty bands) and 18 min (75 empty bands) on 16 vCPUs (AMD EPYC).", "Together these used 5.4 vCPU-hours."]}}